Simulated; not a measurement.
{"formula": "W3Ni2Ir2", "space_group": "Cmmm", "property": "orbital make-up of the electronic states", "method": {"name": "r²SCAN, with Löwdin's projections of the states", "program": "our DFT code", "known_error": "In our tests on 61 crystals, our DFT code and VASP agreed within 0.05 eV on a centre and 1 point on a share nine times in ten, but another choice of orbitals often changes a share by 10 to 60% of itself, and typically moves a centre by 0.1 eV, or by 0.3 for an early metal's d and 0.7 for a metal's p."}, "notes": ["Our DFT code projects the states on free atoms' orbitals, made orthogonal by Löwdin's method, and our own script averages over energy, so counts and shares are approximate.", "A shell's centre is the mean energy of the middle 80% of its filled states, over all its element's atoms, and its marks are the means around their 10% and 90% points. Its count includes its share of the bonds, so a formally empty shell has one too.", "Energies are from the Fermi level, and states are counted down to −12 eV, or −17 for W 5d. A shell may have gaps between its marks, so its centre is a mean and needn't be a level. Weight in a distant band can pull a mark far out, and the centre too.", "Densities of states are of both spins, and are converged to about 5%, except beside narrow peaks and in dips. Those at the Fermi level are averaged over about 0.1 eV, so beside a steep edge they take in its tail.", "The rest of the states lies in shells that aren't named, such as most elements' outer s, or in no orbital, as between the atoms. Most metals' empty p shells aren't projected on, so their neighbours' counts and shares take in part of that weight.", "These states are calculated without spin–orbit coupling, which would split Ir 5d and W 5d."], "structure": {"cell": {"a": 3.937, "b": 18.024, "c": 2.704}, "sites": [["W", "2a", 0, 0, 0], ["W", "4i", 0, 0.1558, 0], ["Ni", "4j", 0, 0.2839, 0.5], ["Ir", "4j", 0, 0.4238, 0.5]], "relaxed_in": "r²SCAN", "starting_structure": "a calculated one from the Alexandria database"}, "values": {"filled_shells": {"W 5d": {"electrons_per_atom": 5.0, "centre_eV": -3.09, "lower_mark_eV": -6.0, "upper_mark_eV": -0.7}, "Ni 3d": {"electrons_per_atom": 8.8, "centre_eV": -2.24, "lower_mark_eV": -4.2, "upper_mark_eV": -0.7}, "Ir 5d": {"electrons_per_atom": 7.8, "centre_eV": -3.61, "lower_mark_eV": -6.0, "upper_mark_eV": -1.0}}, "states_at_the_fermi_level_per_eV_per_atom": 0.55, "mean_states_per_eV_per_atom_in_ranges_from_the_fermi_level": {"−1.5 to 0 eV": 1.19, "−0.3 to 0 eV": 0.77, "0 to 0.3 eV": 0.45, "0 to 1.5 eV": 0.55}, "shares_at_the_fermi_level_percent": {"W 5d": 42, "Ni 3d": 27, "Ir 5d": 18, "the rest": 12}, "states_at_the_fermi_level_per_eV_per_atom_of_its_element": {"W 5d": 0.54, "Ni 3d": 0.52, "Ir 5d": 0.35}}, "ground_state": {"method": "r²SCAN", "program": "our DFT code", "energy_above_hull_meV_per_atom": 68, "magnetic_order": "none"}, "notes_on_the_results": {"notes": ["Within 1.5 eV of the Fermi level the density of states, per eV and atom and averaged over about 0.1 eV, is highest (1.56) at −0.90 eV. Within 1.5 eV of the Fermi level it is lowest (0.39) at +0.35 eV."]}, "run_times": {"this_property": ["Our DFT code, r²SCAN single point with density of states (7 atoms, 1,053 k-points, 6,936-point k-mesh for the density of states): 27 s on 16 vCPUs (AMD EPYC)."]}}